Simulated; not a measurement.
{"formula": "CaSnS2", "space_group": "Pmn2_1", "property": "refractive index and optical absorption", "method": {"name": "r²SCAN by independent particles, moved to HSE06's gap, without excitons, local fields, phonons or spin–orbit coupling", "program": "dft", "known_error": "In our tests on 54 crystals with direct gaps over 1.2 eV, it missed the refractive index measured below the gap by 3% on average, while Abbe numbers were about a quarter too high, and absorption near the edge was often only half the measured."}, "notes": ["Local fields would lower the index and the absorption most for light polarised perpendicular to its layers. In our tests on four layered semiconductors, that index less the one within the layers was 0.2 to 0.6 too high, so a large birefringence may be half the real one, and a small one many times too small or of the wrong sign.", "Coordinates of k are in the reciprocal axes of the conventional cell."], "caution": "Some of these results are doubtful; see the notes after them.", "structure": {"cell": {"a": 4.065, "b": 11.658, "c": 4.105}, "sites": [["Ca", "2a", 0, 0.1232, 0], ["Sn", "2a", 0, 0.6338, 0.0222], ["S", "2a", 0, 0.3614, 0.9684], ["S", "2a", 0, 0.8775, 1.0016]], "relaxed_in": "r²SCAN", "starting_structure": "a calculated one from the Open Quantum Materials Database"}, "values": {"refractive_index_at_long_wavelengths": 3.28, "electronic_permittivity": 10.7, "refractive_index_at_589_nm": 3.8, "refractive_index_at_589_nm_by_polarisation": {"along a": 4.23, "along b": 3.03, "along c": 4.07}, "birefringence_at_long_wavelengths": 0.828, "birefringence_at_589_nm": 1.198, "abbe_number": null, "onset_of_direct_absorption_at_1_per_μm_eV": 0.98, "onset_above_band_gap_eV": 0.01, "onset_of_direct_absorption_at_10_per_μm_eV": 1.84, "direct_absorption_at_589_nm_per_μm": 13, "efficiency_of_an_ideal_solar_cell_0.5_μm_thick_by_direct_absorption_percent": 30.8}, "ground_state": {"method": "r²SCAN", "program": "dft", "energy_above_hull_meV_per_atom": 63, "magnetic_order": "none"}, "notes_on_the_results": {"notes": ["Every transition is moved up by 0.20 eV, which makes the least direct gap 0.98 eV, as in HSE06. That is also its band gap, to within 0.02 eV.", "The transition across r²SCAN's least direct gap, at a point near k = (0, 0, 0.48), is allowed: its Kane energy 2|p|²/m is 2.09 eV, as a mean over polarisations (0.00 along a, 0.00 along b and 6.3 along c).", "Some polarisation reaches 1 per μm at 0.98 eV, and at 2.15 eV all of them do, a spread of 1.17 eV. By axis, it is first reached at 1.07 eV along a, 2.15 eV along b and 0.98 eV along c.", "Up to 8 eV, the mean ε₂, smoothed by 0.1 eV, has peaks of 13 at 2.8 eV and 11 at 5.3 eV.", "Light of 589 nm lies above the direct gap, so the index there is the real part of a complex one, which we haven't tested and which can change fast with the wavelength. The mean index rises by 0.1636 from 656 to 486 nm, for an Abbe number of 17.2, which doesn't count, since the crystal absorbs at or near those wavelengths.", "Sunlight (AM1.5G) offers 49.8 mA/cm² above the band gap of 0.97 eV, of which a film 500 nm thick on a mirror, with no reflection at its front, absorbs 49.1. With only the radiative loss of a perfect absorber with that gap, a film's efficiency would be 30.8%.", "The onsets share the error of HSE06's gap. In our tests on 27 semiconductors to which it gave under 1 eV, HSE06 missed the measured gap by 0.2 eV on average.", "The remaining notes are on the crystal's structure and ground state.", "Another structure of this formula, one built by analogy with a form of BaSnS₂, in space group P2_1/c, lies 21 meV per atom below the crystal.", "At its size, the gap in r²SCAN is typically 20 to 40% too narrow, by our tests, and can be under half the real one."]}, "run_times": {"this_property": ["HSE06 single point with band energies (8 atoms, 96 k-points, bands at 4 k-points): 25 s on 16 vCPUs (Intel Xeon).", "r²SCAN single point with independent-particle optics (8 atoms, 100 k-points, 50-point k-mesh for the optics, 83 bands, k·p interpolation between the k-points): 53 s on 4 vCPUs (Intel Xeon).", "r²SCAN single point with independent-particle optics (8 atoms, 100 k-points, 1 k-point for the optics, 23 empty bands): 18 s on 4 vCPUs (Intel Xeon).", "Together these used 11 vCPU-minutes."]}}